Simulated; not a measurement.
{"formula": "Sc6Ni2Ga", "space_group": "Immm", "property": "relaxed structure and formation energy", "method": {"name": "r²SCAN", "program": "dft", "known_error": "On alloys and other crystals with few anions or none in our tests, it missed measured formation enthalpies by 0.05 eV per atom and volumes by 1.5% on average. Its competing phases and elements may have used any of our builds. Put on one zero, their energies agreed within 0.13 meV per atom in nine of ten, but about one magnetic run in fifty ended in another state."}, "notes": ["A learned potential took the relaxation's first steps, and DFT finished it. No distortion of lower symmetry was looked for, except any that an order of spins or orbitals brings, so the crystal may be unstable against one.", "The hull is built from a list of measured and predicted phases of these elements, in the same method. Most of those were relaxed by a learned potential and then loosely by DFT, which in a few left the potential's cell as it was.", "In our tests the cohesive energies of 22 transition metals missed by 0.4 eV per atom on average, and a compound carries its elements' errors in proportion.", "The states at the Fermi level are averaged over about 0.1 eV.", "A label such as Sc1 counts that element's sites, in the structure's order.", "The formation energy is relative to hcp Sc (ferromagnetic in r²SCAN, unlike the real metal; the moments lower that metal by about 40 meV per Sc atom), ferromagnetic fcc Ni and α-Ga.", "Our list of phases has no other structure of this formula, so none was compared."], "structure": {"cell": {"a": 8.741, "b": 8.801, "c": 9.174}, "sites": [["Sc", "8l", 0, 0.2975, 0.2354], ["Sc", "8m", 0.2023, 0, 0.1741], ["Sc", "8n", 0.2825, 0.3171, 0], ["Ni", "4g", 0, 0.1479, 0], ["Ni", "4i", 0, 0, 0.373], ["Ga", "2b", 0, 0.5, 0.5], ["Ga", "2d", 0.5, 0, 0.5]], "relaxed_in": "r²SCAN", "before_relaxation": {"source": "a calculated one from the Alexandria database", "space_group": "Immm", "cell": {"a": 8.74, "b": 8.822, "c": 9.242}, "sites": [["Sc", "8l", 0, 0.2986, 0.2374], ["Sc", "8m", 0.2028, 0, 0.1744], ["Sc", "8n", 0.2822, 0.3167, 0], ["Ni", "4g", 0, 0.1495, 0], ["Ni", "4i", 0, 0, 0.3721], ["Ga", "2b", 0, 0.5, 0.5], ["Ga", "2d", 0.5, 0, 0.5]]}}, "values": {"formation_energy_eV_per_atom": -0.418, "energy_above_hull_meV_per_atom": 3, "cohesive_energy_eV_per_atom": 4.45, "band_gap_eV": 0.0, "states_at_fermi_level_per_eV_per_atom": 0.81, "unenhanced_sommerfeld_coefficient_mJ_per_K2_per_mol_of_atoms": 1.9, "density_g_per_cm3": 4.3, "volume_Å3_per_atom": 19.6, "magnetic_order": "none", "dimensions_of_bonding": 3, "is_polar": false, "nearest_neighbours_Å": {"Ni–Ni": 2.33, "Sc–Ni": 2.53, "Sc–Ga": 2.8}, "neighbours": {"Sc1": "2 Ni at 2.53 and 2.91 Å, 2 Ga at 2.80 and 3.01 Å and 9 Sc at 3.21 to 3.56 Å", "Sc2": "3 Ni (1 at 2.54 and 2 at 2.72 Å), 1 Ga at 3.05 Å and 9 Sc at 3.19 to 3.40 Å", "Sc3": "3 Ni (2 at 2.75 and 1 at 2.88 Å), 2 Ga at 2.95 and 3.38 Å and 9 Sc at 3.22 to 3.40 Å", "Ni1": "8 Sc (2 at 2.53, 4 at 2.72 and 2 at 2.88 Å), 1 Ni at 2.60 Å and 1 Ga at 3.10 Å", "Ni2": "1 Ni at 2.33 Å and 8 Sc (2 at 2.54, 4 at 2.75 and 2 at 2.91 Å)", "Ga1": "12 Sc (4 at 3.01, 4 at 3.05 and 4 at 3.38 Å) [icosahedron]", "Ga2": "8 Sc (4 at 2.80 and 4 at 2.95 Å) and 2 Ni at 3.10 Å"}, "lowest_mixture_of_other_formulas": [{"formula": "Sc2Ni", "space_group": "Pnma", "share_of_atoms": 0.556, "formation_energy_eV_per_atom": -0.337, "structure_is_by_analogy": true}, {"formula": "Sc8NiGa3", "space_group": "P6_3mc", "share_of_atoms": 0.444, "formation_energy_eV_per_atom": -0.524, "structure_is_by_analogy": true}], "energy_above_that_mixture_meV_per_atom": 3}, "notes_on_the_results": {"notes": ["The relaxed crystal is itself among the listed phases, one built by analogy with a form of Lu₆Ni₂Ga.", "No lower state came from starting with parallel or opposed spins."]}, "run_times": {"relaxation_and_ground_state": ["The learned potential PET-OMat, first guess at the structure, which DFT may not use (18 atoms): 9 s on 4 vCPUs (Intel Xeon).", "r²SCAN single point, 2 runs (18 atoms): 25 s (96 k-points, light settings) and 27 s (3×3×3 k-mesh, spin-polarised) on 4 vCPUs.", "r²SCAN single point, 9 runs (18 atoms): from 15 s to 40 s (both of those: 96 k-points, spin-polarised, light settings) on 16 vCPUs (AMD EPYC), summing to 3.3 min.", "r²SCAN relaxation (18 atoms, 108 k-points, 5 steps): 18 s on 16 vCPUs (AMD EPYC).", "r²SCAN single point with band energies (18 atoms, 5×5×5 k-mesh, bands at 102 k-points): 22 s on 16 vCPUs (AMD EPYC).", "Together these used 67 vCPU-minutes."]}}